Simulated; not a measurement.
{"formula": "FePdAs", "space_group": "P2_1/m", "property": "Bader charges", "method": {"name": "r²SCAN, with Bader's analysis of the density", "program": "our DFT code", "known_error": "In our tests on over 100 crystals, our DFT code's and VASP's mean charges of an element differed by 0.01 e in the median, and by about 0.3 e at most, in perchlorates, where our DFT code's match a calculation with all the electrons."}, "notes": ["A Bader charge is not an oxidation state: in a salt it's usually smaller, and in an alloy it also counts how the atoms share the space.", "Our own script averages the atoms' charges, and gives any maximum of the density on a bond between two like atoms of a non-metal or metalloid to those atoms.", "Electrons between the atoms, as in an electride, count as an atom's unless the density has a maximum there.", "The remaining notes are on the crystal's structure and ground state.", "r²SCAN puts the magnetic metals Cr, Fe and Co too low in energy beside many of their compounds, so one that has been made can seem unstable, most of all where that element is among its competing phases.", "In square sheets of Fe in tetrahedra, r²SCAN gives moments that are too large, and often a gap. Real crystals with such sheets are mostly metals, with smaller moments or, as in FeSe and LiFeAs, no magnetic order.", "r²SCAN can give a metal moments that are too large, or that the real one lacks, and can choose the wrong order."], "caution": "The crystal's structure or ground state is in some doubt; see the notes after the results.", "structure": {"cell": {"a": 3.841, "b": 3.681, "c": 6.251, "beta": 96.36}, "sites": [["Fe", "2e", 0.2229, 0.25, 0.0008], ["Pd", "2e", 0.6982, 0.25, 0.6603], ["As", "2e", 0.761, 0.25, 0.2595]], "relaxed_in": "r²SCAN", "starting_structure": "a calculated one from the Alexandria database"}, "values": {"mean_charges_e": {"Fe": 0.49, "Pd": -0.12, "As": -0.37}, "mean_basin_volumes_Å3": {"Fe": 10.6, "Pd": 16.6, "As": 16.7}}, "ground_state": {"method": "r²SCAN", "program": "our DFT code", "energy_above_hull_meV_per_atom": 51, "magnetic_order": "antiferromagnetic"}, "notes_on_the_results": {"notes": ["The remaining notes are on the crystal's structure and ground state.", "The crystal's relaxation began in space group P4/nmm with 6 atoms in the primitive cell, and didn't keep that symmetry.", "Another structure of this formula, one built by analogy in space group P-62m, lies 9 meV per atom below the crystal.", "Against the structure on which the magnetic orders were first compared, the lowest one's relaxation strains the crystal by up to 6.0% and shifts atoms by up to 0.24 Å."]}, "run_times": {"this_property": ["Our DFT code, r²SCAN single point with Bader charges (12 atoms, 512 k-points, spin-polarised): 49 s on 16 vCPUs (AMD EPYC)."]}}